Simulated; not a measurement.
{"series": "A vacancy of N, in a stack of monoclinic HfO₂(001) between TiN(111) electrodes, by its depth", "what_changes": "its depth", "about": "These values are gathered from the members' own records, and the series may have further members that aren't given here. A pair of members is compared in the methods that have both. The methods disagree on it if two put it in opposite orders, each by more than any stated margin, and it's otherwise too close to tell if one is within that margin. Signs are counted likewise. A percentage is null where the mean size is within the margin. Agreement between methods doesn't show that they're right.", "quantities": [{"quantity": "the formation energy at the electrode's Fermi level, with atoms from their elements, in eV", "methods_and_checks": ["Plane-wave PAW DFT, with waves that fade out about a cutoff of 510 eV and end at 561, a shifted 2×2×1 k-mesh and 0.2 eV of Gaussian smearing, extrapolated to none. The meta-GGA r²SCAN relaxed all the atoms, and so did the screened hybrid HSE06 for a defect that was put over 3.5 Å into the oxide. The other values, with the meta-GGA LAK's and the GGA PBEsol's, are single points on r²SCAN's structures. Each functional's last run had a search for lower electronic states, and a free spin unless a note says otherwise. A hybrid gives the oxide the widest gap of these, and is the least suited to the metal. Against 10 measured barriers for electrons, in stacks with stoichiometric interfaces, HSE06 was 1.34 eV off on average (42% of their size), mostly too low. That failed our check, as it did no better between like cases than predicting no change. Against 8 measured barriers for electrons, in stacks with oxidised interfaces, HSE06 was 0.80 eV off on average (25% of their size), mostly too low. That failed our check, as it did no better between like cases than predicting no change. A defect's shift of the barrier had the measured sign in 9 of 9 cases in HSE06, as a median over sites, though 7 of those medians were under 0.1 eV. No formation energy or size of a shift was checked. The cell is neutral, so any charge on the defect comes from the electrodes, whose Fermi level sets it. Every value is for this cell's 6.3 × 10¹³ defects per cm², with no correction to a lone defect. Inside the oxide that density favours smaller charges, lowers a positive defect's levels and raises a negative one's. No value has vibrations or temperature."], "members": [{"member": "3.5 Å inside the electrode from interface 1, where N72 had six Ti", "note": "In PBEsol the oxide's inner atoms hold a little charge at the Fermi level, in the tails of the electrode's states or in states of their own. In HSE06 the spins of far atoms differ from the clean stack's, which adds noise to that energy.", "HSE06": 2.78, "LAK": 2.97, "r²SCAN": 3.16, "PBEsol": 2.99}, {"member": "1.1 Å inside the electrode from interface 1, where N101 had six Ti", "note": "In PBEsol the oxide's inner atoms hold a little charge at the Fermi level, in the tails of the electrode's states or in states of their own. In HSE06 the spins of far atoms differ from the clean stack's, which adds noise to that energy.", "HSE06": 3.37, "LAK": 3.37, "r²SCAN": 3.65, "PBEsol": 3.58}], "agreement": {"margin": 0.05, "all methods": {"on_each_member's_sign": {"agree": 2, "disagree": 0}, "on_each_pair's_order": {"agree": 1, "disagree": 0}}, "LAK against HSE06": {"on_each_member's_sign": {"agree": 2, "disagree": 0}, "on_each_pair's_order": {"agree": 1, "disagree": 0}, "mean_difference": 0.095, "mean_absolute_difference_as_percent_of_the_mean_size": 3.1, "mean_absolute_difference_in_changes_between_members_as_percent_of_their_mean_size": 32.2}, "r²SCAN against HSE06": {"on_each_member's_sign": {"agree": 2, "disagree": 0}, "on_each_pair's_order": {"agree": 1, "disagree": 0}, "mean_difference": 0.33, "mean_absolute_difference_as_percent_of_the_mean_size": 10.7, "mean_absolute_difference_in_changes_between_members_as_percent_of_their_mean_size": 16.9}, "PBEsol against HSE06": {"on_each_member's_sign": {"agree": 2, "disagree": 0}, "on_each_pair's_order": {"agree": 1, "disagree": 0}, "mean_difference": 0.21, "mean_absolute_difference_as_percent_of_the_mean_size": 6.8, "mean_absolute_difference_in_changes_between_members_as_percent_of_their_mean_size": 0.0}}}, {"quantity": "the shift of the electron barrier at the nearer interface, in eV", "methods_and_checks": ["Plane-wave PAW DFT, with waves that fade out about a cutoff of 510 eV and end at 561, a shifted 2×2×1 k-mesh and 0.2 eV of Gaussian smearing, extrapolated to none. The meta-GGA r²SCAN relaxed all the atoms, and so did the screened hybrid HSE06 for a defect that was put over 3.5 Å into the oxide. The other values, with the meta-GGA LAK's and the GGA PBEsol's, are single points on r²SCAN's structures. Each functional's last run had a search for lower electronic states, and a free spin unless a note says otherwise. A hybrid gives the oxide the widest gap of these, and is the least suited to the metal. Against 10 measured barriers for electrons, in stacks with stoichiometric interfaces, HSE06 was 1.34 eV off on average (42% of their size), mostly too low. That failed our check, as it did no better between like cases than predicting no change. Against 8 measured barriers for electrons, in stacks with oxidised interfaces, HSE06 was 0.80 eV off on average (25% of their size), mostly too low. That failed our check, as it did no better between like cases than predicting no change. A defect's shift of the barrier had the measured sign in 9 of 9 cases in HSE06, as a median over sites, though 7 of those medians were under 0.1 eV. No formation energy or size of a shift was checked. The cell is neutral, so any charge on the defect comes from the electrodes, whose Fermi level sets it. Every value is for this cell's 6.3 × 10¹³ defects per cm², with no correction to a lone defect. Inside the oxide that density favours smaller charges, lowers a positive defect's levels and raises a negative one's. No value has vibrations or temperature."], "members": [{"member": "3.5 Å inside the electrode from interface 1, where N72 had six Ti", "note": "In PBEsol the oxide's inner atoms hold a little charge at the Fermi level, in the tails of the electrode's states or in states of their own. In HSE06 the spins of far atoms differ from the clean stack's, which adds noise to that energy.", "HSE06": 0.0, "LAK": 0.01, "r²SCAN": 0.01, "PBEsol": 0.01}, {"member": "1.1 Å inside the electrode from interface 1, where N101 had six Ti", "note": "In PBEsol the oxide's inner atoms hold a little charge at the Fermi level, in the tails of the electrode's states or in states of their own. In HSE06 the spins of far atoms differ from the clean stack's, which adds noise to that energy.", "HSE06": 0.02, "LAK": 0.02, "r²SCAN": 0.02, "PBEsol": 0.02}], "agreement": {"margin": 0.02, "all methods": {"on_each_member's_sign": {"agree": 0, "disagree": 0, "too_close_to_tell": 2}, "on_each_pair's_order": {"agree": 0, "disagree": 0, "too_close_to_tell": 1}}, "LAK against HSE06": {"on_each_member's_sign": {"agree": 0, "disagree": 0, "too_close_to_tell": 2}, "on_each_pair's_order": {"agree": 0, "disagree": 0, "too_close_to_tell": 1}, "mean_difference": 0.005, "mean_absolute_difference_as_percent_of_the_mean_size": null, "mean_absolute_difference_in_changes_between_members_as_percent_of_their_mean_size": null}, "r²SCAN against HSE06": {"on_each_member's_sign": {"agree": 0, "disagree": 0, "too_close_to_tell": 2}, "on_each_pair's_order": {"agree": 0, "disagree": 0, "too_close_to_tell": 1}, "mean_difference": 0.005, "mean_absolute_difference_as_percent_of_the_mean_size": null, "mean_absolute_difference_in_changes_between_members_as_percent_of_their_mean_size": null}, "PBEsol against HSE06": {"on_each_member's_sign": {"agree": 0, "disagree": 0, "too_close_to_tell": 2}, "on_each_pair's_order": {"agree": 0, "disagree": 0, "too_close_to_tell": 1}, "mean_difference": 0.005, "mean_absolute_difference_as_percent_of_the_mean_size": null, "mean_absolute_difference_in_changes_between_members_as_percent_of_their_mean_size": null}}}]}